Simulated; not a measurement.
{"formula": "NdRh2B2C", "space_group": "I4/mmm", "property": "Bader charges", "method": {"name": "r²SCAN, with Bader's analysis of the density", "program": "our DFT code", "known_error": "In our tests on ten compounds of lanthanides with 4f in the core, our DFT code's charge on the lanthanide was 0.03 to 0.08 e higher than VASP's, and no other element's differed by more."}, "notes": ["A Bader charge is not an oxidation state: in a salt it's usually smaller, and in an alloy it also counts how the atoms share the space.", "Our own script averages the atoms' charges, and gives any maximum of the density on a bond between two like atoms of a non-metal or metalloid to those atoms.", "Electrons between the atoms, as in an electride, count as an atom's unless the density has a maximum there.", "The remaining notes are on the crystal's structure and ground state.", "Nd is calculated as trivalent, with its 4f electrons held in the core, so their moment and levels are left out. Its PAW file is pslibrary's, regenerated with an added f projector that was set by agreement with VASP."], "structure": {"cell": {"a": 3.842, "c": 10.289}, "sites": [["Nd", "2a", 0, 0, 0], ["Rh", "4d", 0, 0.5, 0.25], ["B", "4e", 0, 0, 0.3543], ["C", "2b", 0, 0, 0.5]], "relaxed_in": "r²SCAN", "starting_structure": "a calculated one from the Materials Project"}, "values": {"mean_charges_e": {"Nd": 1.78, "Rh": -0.47, "B": 0.75, "C": -2.35}, "mean_basin_volumes_Å3": {"Nd": 17.2, "Rh": 16.4, "B": 5.6, "C": 14.7}}, "ground_state": {"method": "r²SCAN", "program": "our DFT code", "energy_above_hull_meV_per_atom": 0, "magnetic_order_without_4f_moments": "none"}, "run_times": {"this_property": ["Our DFT code, r²SCAN single point with Bader charges (6 atoms, 1,125 k-points): 18 s on 4 vCPUs (AMD EPYC)."]}}